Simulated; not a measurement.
{"formula": "Y2O3", "space_group": "Ia-3", "property": "relaxed structure and ground state", "method": {"name": "r²SCAN", "program": "VASP 6.6.1", "in_general": "The crystal is relaxed with density functional theory in VASP, a plane-wave PAW code, using r²SCAN, a meta-GGA functional, with spin. DFT starts from a learned potential's guess (PET-MAD or PET-OMat) where that lies near the starting structure, and from the starting structure too where the guess goes far. A few collinear magnetic orders are tried wherever a moment survives, and the relaxation keeps the starting symmetry unless such an order lowers it. All this is at 0 K, for perfectly ordered crystals, without zero-point energy, spin–orbit coupling, a Hubbard U or long-range dispersion forces. VASP gives the energies, forces and stresses, and our own optimiser moves the atoms and the cell, with the stress corrected for the finite cutoff."}, "structure": {"cell": {"a": 10.613}, "sites": [["Y", "8a", 0, 0, 0], ["Y", "24d", 0.2826, 0, 0.25], ["O", "48e", 0.0983, 0.1408, 0.63]], "relaxed_in": "r²SCAN", "starting_structure": "a measured one from the Crystallography Open Database", "before_relaxation": {"space_group": "Ia-3", "cell": {"a": 10.604}, "sites": [["Y", "8a", 0, 0, 0], ["Y", "24d", 0.2824, 0, 0.25], ["O", "48e", 0.0985, 0.1405, 0.6306]]}}, "values": {"volume_Å3_per_atom": 14.94, "density_g_per_cm3": 5.02, "formation_energy_eV_per_atom": -3.876, "cohesive_energy_eV_per_atom": 7.21, "band_gap_eV": 4.67, "least_direct_gap_eV": 4.7, "magnetic_order": "none"}, "measured": ["Measured at 295 K: a = 10.604 Å (Ferreira et al., Journal of Synchrotron Radiation, 2005; COD 1513300). The relaxed volume is 0.2% larger. In the measured cell, the relaxed fractional coordinates put every atom within 0.01 Å of its measured place."], "notes_on_the_results": {"notes": ["Relaxed Y₂O₃: space group Ia-3, 40 atoms in the primitive cell, 14.94 Å³ per atom, 5.02 g/cm³", "Neighbours: Y1 has 6 O at 2.29 Å [YO₆ octahedron, angles 80 to 100°]. Y2 has 6 O (2 at 2.25, 2 at 2.27 and 2 at 2.34 Å). O has 4 Y at 2.25 to 2.34 Å. The shortest Y–Y distance is 3.52 Å.", "Formation energy: −3.876 eV per atom, from hcp Y (space group P6_3/mmc, ferromagnetic in r²SCAN, unlike the real metal; the moments lower it by about 40 meV per atom) and O₂ molecules.", "Magnetism: no moments survive from a start with parallel spins.", "Band gap (r²SCAN): 4.67 eV, indirect, from a point near k = (0.53, 0, 0) to Γ. The least direct gap is 4.70 eV, at Γ. Here k is in the reciprocal axes of the conventional cell."]}, "run_times": {"this_calculation": ["The learned potential PET-MAD, first guess at the structure, which DFT may not use (40 atoms): 13 s on 4 vCPUs (AMD EPYC).", "VASP, r²SCAN single point (40 atoms, 2×2×2 k-mesh, spin-polarised, light settings): 17 min on 4 vCPUs (AMD EPYC).", "VASP, r²SCAN single point (40 atoms, 32 k-points): 6.1 min on 16 vCPUs (AMD EPYC).", "The learned potential PET-OMat, finite-difference Hessian to precondition DFT's relaxation (40 atoms): 10 s on 4 vCPUs (Intel Xeon).", "VASP, r²SCAN relaxation (40 atoms, 2×2×2 k-mesh, 2 steps): 4.5 min on 16 vCPUs (Intel Xeon).", "VASP, r²SCAN single point with band energies (40 atoms, 3×3×3 k-mesh, bands at 38 k-points): 20 min on 16 vCPUs (AMD EPYC).", "Together these used 9.3 vCPU-hours."]}}